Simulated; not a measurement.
{"formula": "La2Mg15Al2", "space_group": "R-3m", "property": "plasma frequency and Fermi velocity", "method": {"name": "r²SCAN", "program": "The DFT code and BoltzTraP2 26.3.1", "known_error": "In our tests on 28 metals, its plasma frequencies missed the measured ones by 13% in the median and were mostly too high, most of all in the magnets Fe and FeSn, at 1.7 and 2.6 times the measured."}, "notes": ["BoltzTraP2 interpolated the bands from 1008 irreducible k-points. The sums over the Fermi surface are at 300 K, without spin–orbit coupling. The plasma frequency is Drude's, unscreened. All electrons are taken to have one mean free path λ, which isn't calculated. Correlations that make electrons heavier are left out."], "structure": {"cell": {"a": 10.201, "c": 15.06}, "sites": [["La", "6c", 0, 0, 0.3233], ["Mg", "9d", 0.5, 0, 0.5], ["Mg", "18f", 0.2974, 0, 0], ["Mg", "18h", 0.1646, 0.8354, 0.4872], ["Al", "6c", 0, 0, 0.0925]], "relaxed_in": "r²SCAN", "starting_structure": "a calculated one from the Alexandria database"}, "values": {"plasma_frequency_eV": 2.84, "rms_fermi_velocity_1e5_m_per_s": 5.11, "resistivity_times_mean_free_path_1e-16_ohm_m2": 33.0, "lowest_plasma_frequency_eV": 2.79, "highest_plasma_frequency_eV": 2.95, "resistivity_times_mean_free_path_along_best_axis_1e-16_ohm_m2": 30.0, "resistivity_times_mean_free_path_along_worst_axis_1e-16_ohm_m2": 34.7}, "ground_state": {"method": "r²SCAN", "program": "dft", "energy_above_hull_meV_per_atom": 43, "magnetic_order": "none"}, "notes_on_the_results": {"notes": ["The plasma frequency is 2.79 eV in the ab plane and 2.95 along c, with a root mean square of 2.84. On their own k-mesh, these sums have 0.28 states per eV and atom at the Fermi level.", "The resistivity times λ is 34.7 × 10⁻¹⁶ Ω m² in the ab plane and 30.0 along c, with a harmonic mean of 33.0."]}, "run_times": {"this_property": ["r²SCAN single point with band energies, 9 runs (19 atoms, 108 k-points): from 8 s (bands at 58 k-points) to 92 s (bands at 1,008 k-points) on 16 vCPUs, summing to 5.5 min.", "BoltzTraP2, band interpolation and Boltzmann transport, 5 runs (19 atoms): from 2 s (6 bands, 26 irreducible k-points) to 7 s (7 bands, 1,008 irreducible k-points) on 4 vCPUs (AMD EPYC), summing to 18 s.", "Together these used 89 vCPU-minutes."]}}